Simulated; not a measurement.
{"series": "dissociative adsorption, as the crystal changes (reaction: PH₃(g) → PH₂* + H*; face: (111)-2×2 with adatoms; cover of the other sites: none; site: an adatom and the nearest rest atom)", "what_changes": "the crystal", "about": "These values are gathered from the members' own records, and the series may have further members that aren't given here. A pair of members is compared in the methods that have both. The methods disagree on it if two put it in opposite orders, each by more than any stated margin, and it's otherwise too close to tell if one is within that margin. Signs are counted likewise. A percentage is null where the mean size is within the margin. Agreement between methods doesn't show that they're right.", "quantities": [{"quantity": "the barrier from the lowest earlier minimum on the surface to the saddle, in eV", "methods_and_checks": ["Plane-wave PAW DFT on slabs in the DFT code, with no zero-point terms. A learned potential proposed the structures, r²SCAN+rVV10 converged them, and any other method is a single point on those. This sort of step missed our check against measurements. Against 3 measured activation energies of hydrides' and HCl's sticking on Si(001) and Ge(001), with zero-point terms added and the lowest of our mechanisms for each, r²SCAN+rVV10 was off by 0.33 eV on average (98% of their mean size), and too low in each. On the same structures the error was 0.26 eV (77%) in HSE06-D3(BJ), 0.21 eV (62%) in rev-vdW-DF2, 0.19 eV (57%) in RPBE. An apparent activation energy of sticking is only a rough measure of the saddle's energy from the gas. RPBE has no dispersion term, so can put a state that dispersion binds, as it does a large adsorbed molecule, far too high. The methods' agreement is therefore also counted without it."], "members": [{"member": "Ge, at an adatom and the nearest rest atom (bare Ge and bare Ge)", "r²SCAN+rVV10": 0.28, "HSE06-D3(BJ)": 0.4, "rev-vdW-DF2": 0.3, "RPBE": 0.32}, {"member": "Si, at an adatom and the nearest rest atom (bare Si and bare Si)", "note": "Its own record lists a doubt.", "r²SCAN+rVV10": 0.22, "HSE06-D3(BJ)": 0.26, "rev-vdW-DF2": 0.09, "RPBE": 0.12}], "agreement": {"margin": 0.03, "all methods but RPBE": {"on_each_member's_sign": {"agree": 2, "disagree": 0}, "on_each_pair's_order": {"agree": 1, "disagree": 0}}, "all methods": {"on_each_member's_sign": {"agree": 2, "disagree": 0}, "on_each_pair's_order": {"agree": 1, "disagree": 0}}, "HSE06-D3(BJ) against r²SCAN+rVV10": {"on_each_member's_sign": {"agree": 2, "disagree": 0}, "on_each_pair's_order": {"agree": 1, "disagree": 0}, "mean_difference": 0.08, "mean_absolute_difference_as_percent_of_the_mean_size": 32.0, "mean_absolute_difference_in_changes_between_members_as_percent_of_their_mean_size": 133.3}, "rev-vdW-DF2 against r²SCAN+rVV10": {"on_each_member's_sign": {"agree": 2, "disagree": 0}, "on_each_pair's_order": {"agree": 1, "disagree": 0}, "mean_difference": -0.055, "mean_absolute_difference_as_percent_of_the_mean_size": 30.0, "mean_absolute_difference_in_changes_between_members_as_percent_of_their_mean_size": 250.0}, "RPBE against r²SCAN+rVV10": {"on_each_member's_sign": {"agree": 2, "disagree": 0}, "on_each_pair's_order": {"agree": 1, "disagree": 0}, "mean_difference": -0.03, "mean_absolute_difference_as_percent_of_the_mean_size": 28.0, "mean_absolute_difference_in_changes_between_members_as_percent_of_their_mean_size": 233.3}}}, {"quantity": "the largest rise on the whole way from the reactants to the products, any desorption included, in eV", "methods_and_checks": ["Plane-wave PAW DFT on slabs in the DFT code, with no zero-point terms. A learned potential proposed the structures, r²SCAN+rVV10 converged them, and any other method is a single point on those. This sort of step missed our check against measurements. Against 3 measured activation energies of hydrides' and HCl's sticking on Si(001) and Ge(001), with zero-point terms added and the lowest of our mechanisms for each, r²SCAN+rVV10 was off by 0.33 eV on average (98% of their mean size), and too low in each. On the same structures the error was 0.26 eV (77%) in HSE06-D3(BJ), 0.21 eV (62%) in rev-vdW-DF2, 0.19 eV (57%) in RPBE. An apparent activation energy of sticking is only a rough measure of the saddle's energy from the gas. RPBE has no dispersion term, so can put a state that dispersion binds, as it does a large adsorbed molecule, far too high. The methods' agreement is therefore also counted without it."], "members": [{"member": "Ge, at an adatom and the nearest rest atom (bare Ge and bare Ge)", "r²SCAN+rVV10": 0.28, "HSE06-D3(BJ)": 0.4, "rev-vdW-DF2": 0.3, "RPBE": 0.66}, {"member": "Si, at an adatom and the nearest rest atom (bare Si and bare Si)", "note": "Its own record lists a doubt.", "r²SCAN+rVV10": 0.22, "HSE06-D3(BJ)": 0.26, "rev-vdW-DF2": 0.09, "RPBE": 0.12}], "agreement": {"margin": 0.03, "all methods but RPBE": {"on_each_member's_sign": {"agree": 2, "disagree": 0}, "on_each_pair's_order": {"agree": 1, "disagree": 0}}, "all methods": {"on_each_member's_sign": {"agree": 2, "disagree": 0}, "on_each_pair's_order": {"agree": 1, "disagree": 0}}, "HSE06-D3(BJ) against r²SCAN+rVV10": {"on_each_member's_sign": {"agree": 2, "disagree": 0}, "on_each_pair's_order": {"agree": 1, "disagree": 0}, "mean_difference": 0.08, "mean_absolute_difference_as_percent_of_the_mean_size": 32.0, "mean_absolute_difference_in_changes_between_members_as_percent_of_their_mean_size": 133.3}, "rev-vdW-DF2 against r²SCAN+rVV10": {"on_each_member's_sign": {"agree": 2, "disagree": 0}, "on_each_pair's_order": {"agree": 1, "disagree": 0}, "mean_difference": -0.055, "mean_absolute_difference_as_percent_of_the_mean_size": 30.0, "mean_absolute_difference_in_changes_between_members_as_percent_of_their_mean_size": 250.0}, "RPBE against r²SCAN+rVV10": {"on_each_member's_sign": {"agree": 2, "disagree": 0}, "on_each_pair's_order": {"agree": 1, "disagree": 0}, "mean_difference": 0.14, "mean_absolute_difference_as_percent_of_the_mean_size": 96.0, "mean_absolute_difference_in_changes_between_members_as_percent_of_their_mean_size": 800.0}}}, {"quantity": "the saddle's energy from the gas, in eV", "methods_and_checks": ["Plane-wave PAW DFT on slabs in the DFT code, with no zero-point terms. A learned potential proposed the structures, r²SCAN+rVV10 converged them, and any other method is a single point on those. This sort of step missed our check against measurements. Against 3 measured activation energies of hydrides' and HCl's sticking on Si(001) and Ge(001), with zero-point terms added and the lowest of our mechanisms for each, r²SCAN+rVV10 was off by 0.33 eV on average (98% of their mean size), and too low in each. On the same structures the error was 0.26 eV (77%) in HSE06-D3(BJ), 0.21 eV (62%) in rev-vdW-DF2, 0.19 eV (57%) in RPBE. An apparent activation energy of sticking is only a rough measure of the saddle's energy from the gas. RPBE has no dispersion term, so can put a state that dispersion binds, as it does a large adsorbed molecule, far too high. The methods' agreement is therefore also counted without it."], "members": [{"member": "Ge, at an adatom and the nearest rest atom (bare Ge and bare Ge)", "r²SCAN+rVV10": 0.04, "HSE06-D3(BJ)": -0.02, "rev-vdW-DF2": 0.21, "RPBE": 0.66}, {"member": "Si, at an adatom and the nearest rest atom (bare Si and bare Si)", "note": "Its own record lists a doubt.", "r²SCAN+rVV10": -0.38, "HSE06-D3(BJ)": -0.58, "rev-vdW-DF2": -0.31, "RPBE": 0.14}], "agreement": {"margin": 0.03, "all methods but RPBE": {"on_each_member's_sign": {"agree": 1, "disagree": 0, "too_close_to_tell": 1}, "on_each_pair's_order": {"agree": 1, "disagree": 0}}, "all methods": {"on_each_member's_sign": {"agree": 0, "disagree": 1, "too_close_to_tell": 1}, "on_each_pair's_order": {"agree": 1, "disagree": 0}}, "HSE06-D3(BJ) against r²SCAN+rVV10": {"on_each_member's_sign": {"agree": 1, "disagree": 0, "too_close_to_tell": 1}, "on_each_pair's_order": {"agree": 1, "disagree": 0}, "mean_difference": -0.13, "mean_absolute_difference_as_percent_of_the_mean_size": 61.9, "mean_absolute_difference_in_changes_between_members_as_percent_of_their_mean_size": 33.3}, "rev-vdW-DF2 against r²SCAN+rVV10": {"on_each_member's_sign": {"agree": 2, "disagree": 0}, "on_each_pair's_order": {"agree": 1, "disagree": 0}, "mean_difference": 0.12, "mean_absolute_difference_as_percent_of_the_mean_size": 57.1, "mean_absolute_difference_in_changes_between_members_as_percent_of_their_mean_size": 23.8}, "RPBE against r²SCAN+rVV10": {"on_each_member's_sign": {"agree": 1, "disagree": 1}, "on_each_pair's_order": {"agree": 1, "disagree": 0}, "mean_difference": 0.57, "mean_absolute_difference_as_percent_of_the_mean_size": 271.4, "mean_absolute_difference_in_changes_between_members_as_percent_of_their_mean_size": 23.8}}}, {"quantity": "the adsorption energy, in eV", "methods_and_checks": ["Plane-wave PAW DFT on slabs in the DFT code, with no zero-point terms. A learned potential proposed the structures, r²SCAN+rVV10 converged them, and any other method is a single point on those. This sort of step missed our check against measurements. Against 3 measured activation energies of hydrides' and HCl's sticking on Si(001) and Ge(001), with zero-point terms added and the lowest of our mechanisms for each, r²SCAN+rVV10 was off by 0.33 eV on average (98% of their mean size), and too low in each. On the same structures the error was 0.26 eV (77%) in HSE06-D3(BJ), 0.21 eV (62%) in rev-vdW-DF2, 0.19 eV (57%) in RPBE. An apparent activation energy of sticking is only a rough measure of the saddle's energy from the gas. RPBE has no dispersion term, so can put a state that dispersion binds, as it does a large adsorbed molecule, far too high. The methods' agreement is therefore also counted without it."], "members": [{"member": "Ge, at an adatom and the nearest rest atom (bare Ge and bare Ge)", "r²SCAN+rVV10": -0.24, "HSE06-D3(BJ)": -0.42, "rev-vdW-DF2": -0.09, "RPBE": 0.33}, {"member": "Si, at an adatom and the nearest rest atom (bare Si and bare Si)", "note": "Its own record lists a doubt.", "r²SCAN+rVV10": -0.61, "HSE06-D3(BJ)": -0.84, "rev-vdW-DF2": -0.39, "RPBE": 0.02}], "agreement": {"margin": 0.03, "all methods but RPBE": {"on_each_member's_sign": {"agree": 2, "disagree": 0}, "on_each_pair's_order": {"agree": 1, "disagree": 0}}, "all methods": {"on_each_member's_sign": {"agree": 0, "disagree": 1, "too_close_to_tell": 1}, "on_each_pair's_order": {"agree": 1, "disagree": 0}}, "HSE06-D3(BJ) against r²SCAN+rVV10": {"on_each_member's_sign": {"agree": 2, "disagree": 0}, "on_each_pair's_order": {"agree": 1, "disagree": 0}, "mean_difference": -0.205, "mean_absolute_difference_as_percent_of_the_mean_size": 48.2, "mean_absolute_difference_in_changes_between_members_as_percent_of_their_mean_size": 13.5}, "rev-vdW-DF2 against r²SCAN+rVV10": {"on_each_member's_sign": {"agree": 2, "disagree": 0}, "on_each_pair's_order": {"agree": 1, "disagree": 0}, "mean_difference": 0.185, "mean_absolute_difference_as_percent_of_the_mean_size": 43.5, "mean_absolute_difference_in_changes_between_members_as_percent_of_their_mean_size": 18.9}, "RPBE against r²SCAN+rVV10": {"on_each_member's_sign": {"agree": 0, "disagree": 1, "too_close_to_tell": 1}, "on_each_pair's_order": {"agree": 1, "disagree": 0}, "mean_difference": 0.6, "mean_absolute_difference_as_percent_of_the_mean_size": 141.2, "mean_absolute_difference_in_changes_between_members_as_percent_of_their_mean_size": 16.2}}}, {"quantity": "the reaction energy, in eV", "methods_and_checks": ["Plane-wave PAW DFT on slabs in the DFT code, with no zero-point terms. A learned potential proposed the structures, r²SCAN+rVV10 converged them, and any other method is a single point on those. This sort of step missed our check against measurements. Against 3 measured activation energies of hydrides' and HCl's sticking on Si(001) and Ge(001), with zero-point terms added and the lowest of our mechanisms for each, r²SCAN+rVV10 was off by 0.33 eV on average (98% of their mean size), and too low in each. On the same structures the error was 0.26 eV (77%) in HSE06-D3(BJ), 0.21 eV (62%) in rev-vdW-DF2, 0.19 eV (57%) in RPBE. An apparent activation energy of sticking is only a rough measure of the saddle's energy from the gas. RPBE has no dispersion term, so can put a state that dispersion binds, as it does a large adsorbed molecule, far too high. The methods' agreement is therefore also counted without it."], "members": [{"member": "Ge, at an adatom and the nearest rest atom (bare Ge and bare Ge)", "r²SCAN+rVV10": -0.95, "HSE06-D3(BJ)": -1.12, "rev-vdW-DF2": -0.61, "RPBE": -0.27}, {"member": "Si, at an adatom and the nearest rest atom (bare Si and bare Si)", "note": "Its own record lists a doubt.", "r²SCAN+rVV10": -2.03, "HSE06-D3(BJ)": -2.22, "rev-vdW-DF2": -1.81, "RPBE": -1.43}], "agreement": {"margin": 0.03, "all methods but RPBE": {"on_each_member's_sign": {"agree": 2, "disagree": 0}, "on_each_pair's_order": {"agree": 1, "disagree": 0}}, "all methods": {"on_each_member's_sign": {"agree": 2, "disagree": 0}, "on_each_pair's_order": {"agree": 1, "disagree": 0}}, "HSE06-D3(BJ) against r²SCAN+rVV10": {"on_each_member's_sign": {"agree": 2, "disagree": 0}, "on_each_pair's_order": {"agree": 1, "disagree": 0}, "mean_difference": -0.18, "mean_absolute_difference_as_percent_of_the_mean_size": 12.1, "mean_absolute_difference_in_changes_between_members_as_percent_of_their_mean_size": 1.9}, "rev-vdW-DF2 against r²SCAN+rVV10": {"on_each_member's_sign": {"agree": 2, "disagree": 0}, "on_each_pair's_order": {"agree": 1, "disagree": 0}, "mean_difference": 0.28, "mean_absolute_difference_as_percent_of_the_mean_size": 18.8, "mean_absolute_difference_in_changes_between_members_as_percent_of_their_mean_size": 11.1}, "RPBE against r²SCAN+rVV10": {"on_each_member's_sign": {"agree": 2, "disagree": 0}, "on_each_pair's_order": {"agree": 1, "disagree": 0}, "mean_difference": 0.64, "mean_absolute_difference_as_percent_of_the_mean_size": 43.0, "mean_absolute_difference_in_changes_between_members_as_percent_of_their_mean_size": 7.4}}}]}